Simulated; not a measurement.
{"formula": "SrCu2S2", "space_group": "Pnma", "property": "surface energy and band edges", "of": {"face": "(2 1 0)", "termination": "S, with S at 0.36 Å and Sr at 0.48 Å beneath it as cut"}, "method": {"name": "r²SCAN on a slab, with HSE06 for the band edges that are marked so", "program": "our DFT code", "known_error": "In our tests on ten faces, ionisation energies were on average 0.4 eV off in HSE06 and 0.8 in r²SCAN, and up to 1.1 and 1.7 too low (MgO), and seven faces' affinities 0.3 and 0.4 eV off on average, and up to 0.9 and 1.2; the surface energy is untested."}, "notes": ["The slab is bare and stoichiometric. A learned potential (PET-OMat) chose its cut and starting positions, from which r²SCAN relaxed it, with its middle held. A reconstruction may have been missed.", "The remaining notes are on the crystal's structure and ground state.", "r²SCAN puts Cu's and Ag's filled d levels too high, so such a compound's gap is typically 0.6 to 1.1 eV too narrow, and can close."], "caution": "Some of these results are doubtful; see the notes after them.", "values": {"surface_energy_J_per_m2": 0.66, "ionisation_energy_eV": 4.52, "electron_affinity_eV": 3.33, "ionisation_energy_hse06_eV": 5.08, "electron_affinity_hse06_eV": 3.09, "gap_at_face_eV": 1.19, "tensile_surface_stress_averaged_over_directions_N_per_m": 0.0, "outer_atoms_move_out_from_slab_middle_A": {"S": 0.32}}, "structure": {"cell": {"a": 9.212, "b": 3.893, "c": 10.034}, "sites": [["Sr", "4c", 0.249, 0.25, 0.1843], ["Cu", "4c", 0.0536, 0.25, 0.9005], ["Cu", "4c", 0.0757, 0.25, 0.4557], ["S", "4c", 0.3298, 0.25, 0.4692], ["S", "4c", 0.4812, 0.25, 0.8228]], "relaxed_in": "r²SCAN", "starting_structure": "a calculated one from the Open Quantum Materials Database", "slab": {"atoms": 120, "thickness_A": 17.8, "surface_cell": {"a": 10.03, "b": 12.06, "gamma": 90.0}}}, "ground_state": {"method": "r²SCAN", "program": "our DFT code", "energy_above_hull_meV_per_atom": 12, "magnetic_order": "none"}, "notes_on_the_results": {"notes": ["Relaxing moves Cu atoms by up to 1.3 Å, so the values are of a face that has rearranged, and may no longer end as it was cut.", "The cut breaks 9.9 Cu–S (2.33 to 2.44 Å) and 9.9 Sr–S (3.00 to 3.20 Å) bonds per nm², besides 1.7 Cu–Cu (2.56 Å) contacts, for the two new faces together.", "Another cut of this face gives 0.62 J/m².", "The remaining notes are on the crystal's structure and ground state.", "An estimate puts this formula's other structure higher. It rests on a stored DFT result in VASP's r²SCAN+rVV10, shifted by a fit to the scale of our DFT code's r²SCAN. Only the shift depends on a structure that a learned potential relaxed."]}, "run_times": {"this_property": ["The learned potential PET-OMat, first guess at the structure, which DFT may not use (20 atoms): 8 s on 4 vCPUs (AMD EPYC).", "The learned potential PET-OMat, screening and relaxations of candidate slabs, 3 runs (at most 128 atoms): from 97 s (1 face) to 13 min (14 faces) on 16 vCPUs (AMD EPYC), summing to 17 min.", "Our DFT code, r²SCAN relaxation in a fixed cell, 10 runs (cell with vacuum): from 24 s to 1.9 min (both of those: 40 atoms, 10 k-points, 5 steps) on 16 vCPUs, summing to 11 min.", "Our DFT code, r²SCAN single point, 14 runs (cell with vacuum): from 19 s (80 atoms, 2 k-points) to 93 s (60 atoms, 12 k-points) on 16 vCPUs, summing to 10 min.", "Our DFT code, r²SCAN single point, 6 runs: from 13 s (20 atoms, 36 k-points) to 56 s (40 atoms, 10 k-points, cell with vacuum) on 4 vCPUs, summing to 3.5 min.", "Our DFT code, r²SCAN single point with band energies, 5 runs (cell with vacuum): from 2.0 min (60 atoms, 32 k-points, bands at 21 k-points) to 2.8 min (120 atoms, 4 k-points, bands at 12 k-points) on 16 vCPUs (AMD EPYC), summing to 12 min.", "Our DFT code, r²SCAN single point with band energies, 2 runs (20 atoms, bands at 1 k-point): 12 s (24 k-points) and 17 s (63 k-points) on 4 vCPUs (AMD EPYC).", "Our DFT code, HSE06 single point, 6 runs: from 35 s (20 atoms, 63 k-points) to 2.5 min (80 atoms, 2 k-points, cell with vacuum) on 16 vCPUs (AMD EPYC), summing to 12 min.", "Together these used 17 vCPU-hours.", "These runs were for 5 cuts of its faces together."]}}